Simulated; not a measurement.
{"formula": "RbMgAuSe2", "space_group": "Cmme", "property": "electric field gradients and quadrupole couplings", "method": {"name": "r²SCAN+rVV10", "program": "dft", "known_error": "These runs use's own PAW data, which differ from the ground state's."}, "notes": ["The gradients are for atoms at rest. Vzz is the tensor's principal value of largest size. A coupling is the size of eQVzz/h, for the isotope's tabulated quadrupole moment Q (Stone, IAEA, INDC(NDS)-0833, 2021).", "Spin–orbit coupling is left out, which can move the gradients at and beside Au. In our tests it moved some heavy elements' by next to nothing, and Bi's in Bi₂Se₃ by over half.", "The remaining notes are on the crystal's structure and ground state.", "The gap in r²SCAN+rVV10 is typically 20 to 30% too narrow, by our tests.", "With spin–orbit coupling a gap in r²SCAN+rVV10 is usually too narrow, so it needn't be nearer the real one than the gap without."], "values": {"sites": {"Rb": {"Vzz_1e21_V_per_m2": 1.28, "asymmetry": 0.26, "isotope": "87Rb", "quadrupole_coupling_size_MHz": 4.15, "highest_NQR_line_MHz": 2.1}, "Mg": {"Vzz_1e21_V_per_m2": 1.34, "asymmetry": 0.14, "isotope": "25Mg", "quadrupole_coupling_size_MHz": 6.44, "highest_NQR_line_MHz": 1.92}, "Au": {"Vzz_1e21_V_per_m2": -47.4, "asymmetry": 0.53, "Vzz_axis": "towards a neighbouring Se", "isotope": "197Au", "quadrupole_coupling_size_MHz": 627, "highest_NQR_line_MHz": 328}, "Se": {"Vzz_1e21_V_per_m2": 17.7, "asymmetry": 0.32}}}, "structure": {"cell": {"a": 6.44, "b": 14.193, "c": 6.039}, "sites": [["Rb", "4g", 0, 0.25, 0.2835], ["Mg", "4a", 0.25, 0, 0], ["Au", "4d", 0, 0, 0.5], ["Se", "8m", 0, 0.1158, 0.7975]], "relaxed_in": "r²SCAN+rVV10", "starting_structure": "a calculated one from the Alexandria database"}, "ground_state": {"method": "r²SCAN+rVV10", "program": "dft", "energy_above_hull_meV_per_atom": 0, "magnetic_order": "none"}, "notes_on_the_results": {"notes": ["By Löwdin's projections in the DFT code, Au's d orbitals hold 9.75 electrons, and dxy + dx²−y² − (dxz + dyz)/2 − dz² is +0.20, with z along the axis of Vzz. These counts move charge from anions to cations, so they compare only between sites with like neighbours, and to about 0.03 electron. A positive imbalance makes Vzz more positive, but uneven p orbitals, which aren't counted, often outweigh it.", "The gradient at Au is less sure than the known error says. Those of linear gold(I) were 11 to 38% too small, and those of square-planar gold(III) up to 1.9 mm/s off, most of all where the measured one is near zero."]}, "run_times": {"this_property": ["r²SCAN+rVV10 single point with electric field gradients (10 atoms, 144 k-points): 49 s on 4 vCPUs (Intel Xeon).", "r²SCAN+rVV10 single point (10 atoms, 144 k-points): 20 s on 4 vCPUs (AMD EPYC).", "Together these used 4.6 vCPU-minutes."]}}